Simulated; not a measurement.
{"formula": "HfCu4Be", "space_group": "R3m", "property": "plasma frequency and Fermi velocity", "method": {"name": "r²SCAN", "program": "The DFT code and BoltzTraP2 26.3.1", "known_error": "In our tests on 28 metals, its plasma frequencies missed the measured ones by 13% in the median and were mostly too high, most of all in the magnets Fe and FeSn, at 1.7 and 2.6 times the measured."}, "notes": ["BoltzTraP2 interpolated the bands from 781 irreducible k-points. The sums over the Fermi surface are at 300 K, without spin–orbit coupling. The plasma frequency is Drude's, unscreened. All electrons are taken to have one mean free path λ, which isn't calculated. Correlations that make electrons heavier are left out."], "structure": {"cell": {"a": 4.792, "c": 11.221}, "sites": [["Hf", "3a", 0, 0, 0], ["Cu", "3a", 0, 0, 0.2524], ["Cu", "9b", 0.1655, 0.8345, 0.4568], ["Be", "3a", 0, 0, 0.6219]], "relaxed_in": "r²SCAN", "starting_structure": "a calculated one, made by putting other elements into a structure from the Materials Project or the Crystallography Open Database and relaxing it with the learned potential PET-OMat"}, "values": {"plasma_frequency_eV": 1.86, "rms_fermi_velocity_1e5_m_per_s": 5.11, "resistivity_times_mean_free_path_1e-16_ohm_m2": 77.0, "lowest_plasma_frequency_eV": 1.81, "highest_plasma_frequency_eV": 1.89, "resistivity_times_mean_free_path_along_best_axis_1e-16_ohm_m2": 74.6, "resistivity_times_mean_free_path_along_worst_axis_1e-16_ohm_m2": 82.1}, "ground_state": {"method": "r²SCAN", "program": "dft", "energy_above_hull_meV_per_atom": 0, "magnetic_order": "none"}, "notes_on_the_results": {"notes": ["The plasma frequency is 1.89 eV in the ab plane and 1.81 along c, with a root mean square of 1.86. On their own k-mesh, these sums have 0.063 states per eV and atom at the Fermi level.", "The resistivity times λ is 74.6 × 10⁻¹⁶ Ω m² in the ab plane and 82.1 along c, with a harmonic mean of 77.0."]}, "run_times": {"this_property": ["r²SCAN single point with band energies, 4 runs (6 atoms, 676 k-points): from 16 s (bands at 116 k-points) to 38 s (bands at 288 k-points) on 4 vCPUs (Intel Xeon), summing to 2.1 min.", "r²SCAN single point with band energies (6 atoms, 676 k-points, bands at 781 k-points): 19 s on 16 vCPUs (Intel Xeon).", "BoltzTraP2, band interpolation and Boltzmann transport, 3 runs (6 atoms, 3 bands): from 5 s (288 irreducible k-points) to 9 s (781 irreducible k-points) on 4 vCPUs (AMD EPYC), summing to 20 s.", "Together these used 15 vCPU-minutes."]}}